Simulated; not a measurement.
{"formula": "Li2MoO4", "space_group": "R-3", "property": "the elastic constants, and the bulk, shear and Young's moduli, in HSE06", "method": {"name": "small strains in HSE06, starting from the crystal as relaxed in HSE06", "program": "dft", "run_in": "HSE06", "as_run": ["The DFT code strained the relaxed crystal in HSE06. Its stresses are corrected for a coarse k-mesh by runs of r²SCAN."], "in_general": "The crystal is relaxed in HSE06, with D3 dispersion if its ground state is in HSE06+D3 or has layers, chains or molecules, and strained slightly along each independent direction, in its magnetic order. Each cell's atoms are relaxed on a coarse k-mesh, and r²SCAN's change of stress on a fine one corrects for that, except in magnetic, correlated or nearly gapless insulators. The moduli are Hill's means at 0 K. The DFT code relaxes the crystal and each strained cell's atoms, and gives the stresses. Our own scripts combine them and fit the constants."}, "notes": ["The DFT code strained the relaxed crystal in HSE06. Its stresses are corrected for a coarse k-mesh by runs of r²SCAN."], "values": {"bulk_modulus_in_HSE06_in_GPa": 46, "shear_modulus_in_HSE06_in_GPa": 20, "Young's_modulus_in_HSE06_in_GPa": 52}, "structure": {"cell": {"a": 14.364, "c": 9.572}, "sites": [["Li", "18f", 0.0175, 0.2108, 0.4141], ["Li", "18f", 0.0204, 0.2127, 0.0851], ["Mo", "18f", 0.0169, 0.2129, 0.7497], ["O", "18f", 0.0014, 0.3263, 0.7485], ["O", "18f", 0.0846, 0.2112, 0.5976], ["O", "18f", 0.0858, 0.2125, 0.9015], ["O", "18f", 0.0982, 0.2099, 0.2496]], "relaxed_in": "HSE06", "starting_structure": "a measured one from the Crystallography Open Database"}, "notes_on_the_results": {"notes": ["Elastic constants in GPa (atoms relaxed under strains of about 1%, x along a and y in the plane of a and b): C₁₁ = 71.2, C₁₂ = 37.9, C₁₃ = 25.2, C₃₃ = 91.8, C₄₄ = 18.1, C₁₄ = 0.4, C₁₅ = −0.2.", "A polycrystal, by Hill's mean: bulk modulus 45.6 GPa, shear modulus 19.7 GPa, Young's modulus 51.7 GPa, Poisson's ratio 0.31.", "Held at the hybrid's lattice and not its own, and with its atoms relaxed, r²SCAN gives a bulk modulus of 44.7 GPa and a shear modulus of 18.5 GPa."]}, "run_times": {"this_calculation": ["r²SCAN relaxation in a fixed cell for the elastic constants, 5 runs (42 atoms, 32 k-points, 5 steps): 19 to 69 s each on 16 vCPUs, summing to 4.2 min.", "HSE06 relaxation in a fixed cell for the elastic constants, 4 runs (42 atoms, 4 k-points): from 22 s to 36 s (both of those: 3 steps) on 16 vCPUs, summing to 2.0 min.", "r²SCAN single point for the elastic constants, 4 runs (42 atoms, 4 k-points): 13 s each on 4 vCPUs (Intel Xeon), summing to 52 s.", "r²SCAN single point for the elastic constants, 4 runs (42 atoms, 32 k-points): 10 to 14 s each on 16 vCPUs, summing to 47 s.", "Together these used 1.9 vCPU-hours."]}}